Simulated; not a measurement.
{"formula": "CsEuCl3", "space_group": "Pm-3m", "property": "phonon spectrum", "method": {"name": "harmonic phonons by finite displacements in r²SCAN+rVV10", "program": "Our DFT code for the forces and phonopy 4.13 for the interpolation, with our own scripts for the force constants and sums", "known_error": "In our tests of r²SCAN, 11 of 136 crystals with a measured structure had an imaginary mode, and in 7 crystals whose lowest mode was at 20i to 73i cm⁻¹, VASP's lay within 9 cm⁻¹ of it."}, "notes": ["The force constants are from frozen waves at 10 distinct wavevectors, on a superlattice that is at least 22 Å across.", "The LO–TO splitting is from Born charges and ε∞ found by perturbation theory in our DFT code with PBEsol+U, on the crystal as relaxed in PBEsol+U, with a U of 8.8 eV on Eu, so the longitudinal modes and the highest frequency are less sure than the rest.", "The optical frequencies at Γ are without the shift of the longitudinal modes.", "The zone's boundary is listed only where a wave doubles the cell.", "The dispersion's lines are in the reciprocal axes of the conventional cell, and run from Γ up to the wave that doubles the primitive cell. A point with * is interpolated, which is least sure for the lowest branches, and can make a real mode imaginary. At ζ = 0 the longitudinal modes have their shift for that direction.", "A negative frequency is an imaginary one.", "The remaining notes are on the crystal's structure and ground state.", "A real form can lie above another if it is made at high pressure or temperature. DFT can also misrank two forms, as r²SCAN puts rutile above anatase, and hcp Co above bcc.", "r²SCAN can make the volume of a compound of divalent Eu 5% too small.", "r²SCAN puts europium's filled 4f states too high, so the real gap may be much wider than r²SCAN's.", "r²SCAN+rVV10 can choose the wrong magnetic order, or give one to a crystal that really has none."], "caution": "Some of these results are doubtful; see the notes after them.", "structure": {"cell": {"a": 5.58}, "sites": [["Cs", "1a", 0, 0, 0], ["Eu", "1b", 0.5, 0.5, 0.5], ["Cl", "3c", 0, 0.5, 0.5]], "relaxed_in": "r²SCAN+rVV10", "starting_structure": "a calculated one from the Materials Project"}, "values": {"has_imaginary_modes": true, "most_imaginary_frequency_cm-1": -47, "most_imaginary_at": "R", "highest_frequency_cm-1": 277, "optical_frequencies_at_gamma_cm-1": [27, 27, 27, 36, 36, 36, 62, 62, 62, 245, 245, 245], "highest_longitudinal_frequency_at_gamma_cm-1": 276, "frequencies_at_zone_boundary_cm-1": {"R": [-47, -47, -47, 27, 27, 27, 93, 93, 93, 120, 120, 120, 241, 241, 277], "M": [-46, 21, 21, 25, 43, 57, 57, 59, 59, 101, 122, 122, 242, 244, 272], "X": [25, 25, 25, 25, 44, 46, 55, 55, 56, 56, 77, 129, 244, 244, 265]}, "dispersion_cm-1": {"(ζ, 0, 0)": {"ζ = 0": [0, 0, 0, 27, 27, 36, 36, 36, 44, 62, 62, 95, 245, 245, 276], "ζ = 1/8*": [10, 10, 26, 27, 27, 37, 38, 38, 53, 62, 62, 96, 245, 245, 274], "ζ = 1/4": [17, 17, 27, 27, 38, 40, 44, 44, 61, 61, 70, 105, 245, 245, 270], "ζ = 3/8*": [22, 22, 27, 27, 43, 44, 51, 51, 59, 59, 76, 121, 245, 245, 266], "ζ = 1/2": [25, 25, 25, 25, 44, 46, 55, 55, 56, 56, 77, 129, 244, 244, 265]}, "(ζ, ζ, 0)": {"ζ = 0": [0, 0, 0, 27, 27, 36, 36, 36, 44, 62, 62, 95, 245, 245, 276], "ζ = 1/8*": [14, 21, 28, 28, 29, 36, 40, 45, 52, 61, 69, 97, 244, 245, 274], "ζ = 1/4": [-11, 23, 23, 30, 32, 48, 49, 56, 60, 77, 92, 105, 244, 244, 273], "ζ = 3/8*": [-39, 21, 25, 25, 40, 55, 57, 58, 59, 95, 114, 116, 242, 244, 273], "ζ = 1/2": [-46, 21, 21, 25, 43, 57, 57, 59, 59, 101, 122, 122, 242, 244, 272]}, "(ζ, ζ, ζ)": {"ζ = 0": [0, 0, 0, 27, 27, 36, 36, 36, 44, 62, 62, 95, 245, 245, 276], "ζ = 1/8*": [22, 22, 28, 30, 30, 32, 48, 48, 51, 69, 69, 98, 244, 244, 274], "ζ = 1/4": [-20, 12, 12, 26, 26, 31, 73, 73, 78, 91, 91, 104, 244, 244, 276], "ζ = 3/8*": [-41, -38, -38, 27, 27, 28, 88, 88, 92, 111, 111, 113, 242, 242, 277], "ζ = 1/2": [-47, -47, -47, 27, 27, 27, 93, 93, 93, 120, 120, 120, 241, 241, 277]}}, "density_of_states": {"bin_width_cm-1": 20, "percent_of_modes": [3, 27, 11, 12, 11, 7, 3, 0, 0, 0, 0, 0, 13, 7], "percent_imaginary": 7.2}, "mean_frequency_cm-1": null, "zero_point_energy_meV_per_atom": null, "vibrational_entropy_J_per_K_mol_atoms": null, "isochoric_heat_capacity_J_per_K_mol_atoms": null}, "ground_state": {"method": "r²SCAN+rVV10", "program": "our DFT code", "energy_above_hull_meV_per_atom": 17, "magnetic_order": "ferromagnetic"}, "notes_on_the_results": {"notes": ["There are imaginary modes at 7 of the 10 wavevectors that were calculated. The lowest calculated mode is 47i cm⁻¹ at R. It has 100% of its kinetic energy on Cl. Cl moves furthest. So the crystal would distort at 0 K, unless zero-point motion prevents it. Heat can make such a structure stable, which harmonic phonons can't show.", "The sums over the modes don't count as values, since they need every mode to be real. With every imaginary mode, which is 7.2% of all, taken as a real one of the same size, the sums over the zone give a mean frequency of 95 cm⁻¹, a zero-point energy of 17.7 meV per atom, and at 298 K an entropy of 54.4 and a heat capacity of 24.2 J/(K·mol of atoms). The lowest gap in the spectrum runs from 129 to 241 cm⁻¹.", "The forces are those of its calculated ferromagnetic order at 0 K.", "The remaining notes are on the crystal's structure and ground state.", "Another structure of this formula, one from the Materials Project in space group Pnma, lies 13 meV per atom below the crystal."]}, "run_times": {"this_property": ["Our DFT code, r²SCAN+rVV10 single point (5 atoms, 128 k-points, spin-polarised): 15 s on 4 vCPUs (AMD EPYC).", "Our DFT code, r²SCAN+rVV10 single point, 24 runs (spin-polarised): from 9 s (5 atoms, 128 k-points) to 59 s (20 atoms, 32 k-points) on 16 vCPUs (AMD EPYC), summing to 13 min.", "Our DFT code, PBEsol+U single point, 2 runs (5 atoms, spin-polarised): 6 s (54 k-points) and 6 s (256 k-points) on 4 vCPUs (AMD EPYC).", "Our DFT code, PBEsol+U relaxation (5 atoms, 54 k-points, spin-polarised, 4 steps): 9 s on 4 vCPUs (AMD EPYC).", "Our DFT code, PBEsol+U single point with band energies, 2 runs (5 atoms, 256 k-points, spin-polarised): 8 s (bands at 2 k-points) and 10 s (bands at 36 k-points) on 4 vCPUs (AMD EPYC).", "Our DFT code, PBEsol+U DFPT permittivity and Born charges with their ground state (5 atoms, 54 k-points, further k-points of its own for the field's response, spin-polarised): 30 s on 4 vCPUs (AMD EPYC).", "phonopy, phonon spectrum and thermal properties from given force constants (5 atoms): 2 s on 4 vCPUs (AMD EPYC).", "phonopy, phonon density of states from given force constants (5 atoms): 3 s on 4 vCPUs (AMD EPYC).", "phonopy, phonon dispersion from given force constants (5 atoms): 2 s on 4 vCPUs (AMD EPYC).", "Together these used 3.5 vCPU-hours."]}}